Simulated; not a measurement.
{"formula": "ZrPd5P", "space_group": "P4/mmm", "property": "optical response and colour of a metal", "method": {"name": "r²SCAN", "program": "dft", "known_error": "In our tests on 21 metals, its reflectance near 633 nm missed the measured one by 4 percentage points in the median, but by 19 to 28 in copper, TiN and AuAl₂, and in an earlier test by 38 in VN."}, "notes": ["The spectrum is that of independent particles, without local fields or spin–orbit coupling. The free electrons' damping isn't calculated, but taken as 0.1 eV. The transitions between bands are smeared by 0.1 eV, and their lifetimes, which would smooth peaks and dips, are left out.", "A reflectance is a flat surface's at normal incidence, and the colour is that of its mirror reflection in daylight. They and ε are means over polarisations. The film is free-standing and has that mean ε, and the sunlight is AM1.5G. The sphere is far smaller than the wavelength, and a value for a range is a mean over photon energy.", "The lowest plasmon is taken as the first energy at which ε₁ rises through zero with an ε₂ under 2, or under 5 if that zero is sharp."], "structure": {"cell": {"a": 3.982, "c": 6.918}, "sites": [["Zr", "1a", 0, 0, 0], ["Pd", "1c", 0.5, 0.5, 0], ["Pd", "4i", 0, 0.5, 0.2934], ["P", "1d", 0.5, 0.5, 0.5]], "relaxed_in": "r²SCAN", "starting_structure": "a calculated one from the Alexandria database"}, "values": {"unscreened_plasma_energy_of_free_electrons_eV": 2.81, "polarisation_of_plasmon_and_onset": "none, as they are those of the mean ε", "lowest_plasmon_eV": null, "interband_onset_eV": null, "reflectance_percent": {"450 nm": 50, "550 nm": 60, "633 nm": 57, "650 nm": 57}, "permittivity_at_633_nm": {"ε1": 10, "ε2": 27}, "interband_ε2": {"0.5 eV": 24, "0.75 eV": 24, "1 eV": 25, "1.25 eV": 29, "1.5 eV": 33, "2 eV": 28, "3 eV": 15, "5 eV": 9.9}, "colour_CIELAB": {"L*": 82, "a*": -4, "b*": 8, "C*": 9}, "sunlight_absorbed_by_an_opaque_piece_percent": 44, "daylight_through_a_10_nm_film_percent": 15, "width_of_hyperbolic_range_eV": 0.0, "absorption_of_a_small_sphere_in_water_um2_per_um3": {"400 to 700 nm": 13, "700 to 1350 nm": 3.0}, "mean_interband_ε2_from_800_to_2500_nm": 27}, "ground_state": {"method": "r²SCAN", "program": "dft", "energy_above_hull_meV_per_atom": 0, "magnetic_order": "none"}, "notes_on_the_results": {"notes": ["The mean ε₁ first rises through zero at 0.42 eV, but with an ε₂ of 34 that is too damped to count as a plasmon. The mean ε has no plasmon up to 24 eV.", "Up to 8 eV, the mean ε₂ of the transitions between bands has local peaks of 33 at 1.5 eV and 32 at 2.2 eV. It is already over 1 at 0.3 eV, the lowest energy that is looked at, so no onset is given.", "At 633 nm, depending on the polarisation, it reflects 58% across c and 55% along c, a contrast of 4 points by the unrounded values.", "The absorption of a small sphere of it in water has no strong, clear peak between 0.5 and 5 eV, but rises to 52 μm² per μm³ by 5 eV. The sphere's plasmon needs ε₁ near −3.5 and a small ε₂.", "From 2.75 eV to 3.87 eV, ε₁ is negative for one polarisation and positive for another, and that is the widest of several such stretches. But to count as hyperbolic it has to be larger in size than ε₂ in both, and no such range is 0.05 eV wide. Within that stretch it comes nearest at 3.53 eV, where ε is 3.6 + 15i across c and −3.5 + 15i along c."]}, "run_times": {"this_property": ["r²SCAN single point with independent-particle optics (7 atoms, 512 k-points, 64 empty bands, k·p interpolation between the k-points): 9.3 min on 4 vCPUs (AMD EPYC)."]}}